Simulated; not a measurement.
{"formula": "MgCd4Te5", "space_group": "I-4m2", "property": "Pockels effect", "method": {"name": "r²SCAN perturbation theory for χ⁽²⁾, the Raman tensors and the Born charges, and r²SCAN+rVV10 finite displacements for the vibrations at Γ, in a clamped cell at 0 K and at low optical frequency", "program": "The DFT code, with our own scripts for combining those by Veithen, Gonze and Ghosez's formula", "known_error": "In our tests on three crystals whose gaps in r²SCAN are under 1.5 eV, CdSe's r was 0.9 times the measured one, GaAs's 1.4 times, and CuCl's had the wrong sign."}, "notes": ["r is in Voigt's notation, with x, y and z along a, b and c. Symmetry gives the entries that aren't listed, and all change sign in the inverted crystal.", "Each largest value is over all polarisations of the light and directions of the field. The field's sense, which isn't given, is the one that makes r positive, and its parts' signs follow that.", "A field E changes the refractive index n by −n³rE/2.", "The values leave out spin–orbit coupling.", "The remaining notes are on the crystal's structure and ground state.", "The gap in r²SCAN+rVV10 is typically 20 to 30% too narrow, by our tests.", "With spin–orbit coupling a gap in r²SCAN+rVV10 is usually too narrow, so it needn't be nearer the real one than the gap without."], "structure": {"cell": {"a": 4.602, "c": 32.477}, "sites": [["Mg", "2a", 0, 0, 0], ["Cd", "4e", 0, 0, 0.1997], ["Cd", "4e", 0, 0, 0.4009], ["Te", "2c", 0, 0.5, 0.25], ["Te", "4f", 0, 0.5, 0.0484], ["Te", "4f", 0, 0.5, 0.6494]], "relaxed_in": "r²SCAN+rVV10", "starting_structure": "a calculated one, made by putting other elements into a structure from the Materials Project or the Crystallography Open Database and relaxing it with the learned potential PET-OMat"}, "values": {"largest_r_pm_per_V": 5.58, "largest_n3r_pm_per_V": 99.8, "largest_n3r_over_the_permittivity_along_the_field_pm_per_V": 10.3, "of_the_largest_r": {"light_polarised": "at θ = 54° from z and φ = 0° from x", "field": "at θ = 56° from z and φ = 0° from x", "electrons_part_pm_per_V": 4.82, "ions_part_pm_per_V": 0.75, "clamped_permittivity_along_the_field": 9.68, "vibrations_that_give_most": [{"frequency_cm-1": 142, "part_pm_per_V": 0.28, "kinetic_energy": "51% on Te and 49% on Cd"}, {"frequency_cm-1": 44, "part_pm_per_V": 0.23, "kinetic_energy": "72% on Te, 15% on Cd and 13% on Mg"}, {"frequency_cm-1": 142, "part_pm_per_V": 0.15, "kinetic_energy": "50% on Te and 50% on Cd"}]}, "r_pm_per_V": {"r51": 4.85, "r13": 4.78}, "electrons_parts_pm_per_V": {"r51": 4.2, "r13": 4.13}, "ions_parts_pm_per_V": {"r51": 0.66, "r13": 0.65}, "refractive_indices_for_light_polarised": {"across c": 2.622, "along c": 2.602}}, "ground_state": {"method": "r²SCAN+rVV10", "program": "dft", "energy_above_hull_meV_per_atom": 1, "magnetic_order": "none"}, "notes_on_the_results": {"notes": ["The electrons' response keeps r²SCAN's own gap, which is about 1.5 eV on its k-mesh, though a mesh can miss the band edges. The cell is clamped, as above its acoustic resonances, so the part that a piezoelectric strain adds is left out.", "The product n³r is largest for about the same light and field as r.", "The ratio of n³r to the clamped permittivity along the field is largest for about the same light and field as r."]}, "run_times": {"this_property": ["r²SCAN DFPT Raman tensors and χ⁽²⁾ with their ground state (10 atoms, 25 k-points, 200-point k-mesh for the density and further k-points of its own for the field's response): 4.7 min on 16 vCPUs (AMD EPYC).", "r²SCAN+rVV10 finite-difference Γ-point phonons with their ground state (10 atoms, 81 k-points): 1.8 min on 16 vCPUs (AMD EPYC).", "r²SCAN DFPT permittivity and Born charges with their ground state (10 atoms, 81 k-points, 200-point k-mesh for the density and further k-points of its own for the field's response): 7.5 min on 4 vCPUs (Intel Xeon 6975P-C).", "Together these used 2.2 vCPU-hours."]}}